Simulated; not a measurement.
{"formula": "Tl2Ag2TeS4", "space_group": "C2/m", "property": "effective masses", "method": {"name": "r²SCAN without spin–orbit coupling or phonons, as the bare bands' conductivity masses, averaged over each edge's carriers at 300 K", "program": "The DFT code and BoltzTraP2 26.3.1"}, "notes": ["A carrier's mass is the harmonic mean over directions.", "The distance to the next band is the least at one k-point, among the states within 0.1 eV of the edge.", "Spin–orbit coupling on its heavy atoms can change the masses markedly.", "Coordinates of k are in the reciprocal axes of the conventional cell.", "The remaining notes are on the crystal's structure and ground state.", "r²SCAN puts Cu's and Ag's filled d levels too high, so such a compound's gap is typically 0.6 to 1.1 eV too narrow, and can close."], "caution": "Some of these results are doubtful; see the notes after them.", "values": {"electron_mass_mₑ": 0.24, "electron_masses_by_direction_mₑ": {"at 18° from the normal to the bc plane": 0.16, "along b": 0.19, "at 18° from c": 1.0}, "electron_density_of_states_mass_mₑ": 0.31, "effective_density_of_conduction_states_at_300_K_per_cm3": 4.3e+18, "conduction_bottom_at": "zone-boundary point k = (0, 0, 0.5)", "distance_to_the_next_conduction_band_eV": 1.25, "hole_mass_mₑ": 1.2, "hole_masses_by_direction_mₑ": {"along b": 0.75, "at 10° from a": 1.5, "at 10° from the normal to the ab plane": 2.0}, "hole_density_of_states_mass_mₑ": 2.8, "effective_density_of_valence_states_at_300_K_per_cm3": 1.2e+20, "valence_top_at": "near k = (0.08, 0.08, 0)", "distance_to_the_next_valence_band_eV": 0.03}, "structure": {"cell": {"a": 15.36, "b": 4.037, "c": 7.594, "beta": 113.26}, "sites": [["Tl", "4i", 0.1431, 0, 0.5647], ["Ag", "4i", 0.3175, 0, 0.0356], ["Te", "2a", 0, 0, 0], ["S", "4i", 0.1916, 0, 0.1985], ["S", "4i", 0.495, 0, 0.2365]], "relaxed_in": "r²SCAN", "starting_structure": "a calculated one from the Alexandria database"}, "ground_state": {"method": "r²SCAN", "program": "dft", "energy_above_hull_meV_per_atom": 69, "magnetic_order": "none"}, "notes_on_the_results": {"notes": ["HSE06 puts the valence top near k = (0.95, 0.36, 0.03), so the holes' masses may differ from these.", "The gap of these bands, 0.28 eV, is well under HSE06's with spin–orbit coupling, 0.50, so a light band's mass is probably too light."], "on_the_method": {"known_error": "These bands' gap is far from HSE06's, which our tests don't cover, and a light band's mass can then be off by a factor of two or more."}}, "run_times": {"this_property": ["r²SCAN single point with band energies, 5 runs (9 atoms, 108 k-points): from 5 s (bands at 86 k-points) to 14 s (bands at 320 k-points) on 16 vCPUs, summing to 46 s.", "r²SCAN single point with band energies (9 atoms, 108 k-points, bands at 1 k-point): 16 s on 4 vCPUs (Intel Xeon).", "BoltzTraP2, band interpolation and Boltzmann transport (9 atoms, 4 bands, 602 irreducible k-points): 6 s on 4 vCPUs (AMD EPYC).", "Together these used 14 vCPU-minutes."]}}